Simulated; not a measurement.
{"formula": "Ni3Pd13", "space_group": "Amm2", "property": "relaxed structure and formation energy", "method": {"name": "r²SCAN", "program": "dft", "known_error": "On magnetic metals in our tests, it missed measured formation enthalpies by 0.08 eV per atom and volumes by 2% on average. Its competing phases and elements may have used any of our builds. Put on one zero, their energies agreed within 0.13 meV per atom in nine of ten, but about one magnetic run in fifty ended in another state."}, "notes": ["A learned potential took the relaxation's first steps, and DFT finished it. No distortion of lower symmetry was looked for, except any that an order of spins or orbitals brings, so the crystal may be unstable against one.", "The hull is built from a list of measured and predicted phases of these elements, in the same method. Most of those were relaxed by a learned potential and then loosely by DFT, which in a few left the potential's cell as it was.", "In our tests the cohesive energies of 22 transition metals missed by 0.4 eV per atom on average, and a compound carries its elements' errors in proportion.", "The states at the Fermi level are averaged over about 0.1 eV.", "A label such as Ni1 counts that element's sites, in the structure's order.", "The formation energy is relative to ferromagnetic fcc Ni and fcc Pd (ferromagnetic in r²SCAN, unlike the real metal; the moments lower that metal by about 10 meV per Pd atom).", "Our list of phases has no other structure of this formula, so none was compared.", "r²SCAN can give a metal moments that are too large, or that the real one lacks, and can choose the wrong order."], "caution": "Some of these results are doubtful; see the notes after them.", "values": {"formation_energy_eV_per_atom": 0.003, "energy_above_hull_meV_per_atom": 20, "cohesive_energy_eV_per_atom": 4.2, "band_gap_eV": 0.0, "states_at_fermi_level_per_eV_per_atom": 0.86, "unenhanced_sommerfeld_coefficient_mJ_per_K2_per_mol_of_atoms": 2.02, "density_g_per_cm3": 11.28, "volume_Å3_per_atom": 14.34, "magnetic_order": "ferromagnetic", "kind_of_order_is_decided_in_this_method": false, "net_moment_μB_per_formula_unit": 7.3, "dimensions_of_bonding": 3, "is_polar": true, "nearest_neighbours_Å": {"Ni–Pd": 2.64, "Pd–Pd": 2.67}, "neighbours": {"Ni1": "10 Pd at 2.64 to 2.83 Å and 2 Ni at 2.74 Å [cuboctahedron]", "Ni2": "11 Pd at 2.65 to 2.76 Å and 1 Ni at 2.74 Å [cuboctahedron]", "Pd1, Pd2 and Pd6": "10 Pd at 2.67 to 2.80 Å and 2 Ni at 2.68 to 2.71 Å [cuboctahedron]", "Pd3": "10 Pd (2 at 2.69, 4 at 2.77 and 4 at 2.78 Å) and 2 Ni at 2.72 Å [cuboctahedron]", "Pd4": "1 Ni at 2.70 Å and 11 Pd at 2.71 to 2.78 Å [cuboctahedron]", "Pd5": "4 Ni (1 at 2.64, 2 at 2.65 and 1 at 2.83 Å) and 8 Pd at 2.67 to 2.80 Å [cuboctahedron]", "Pd7": "3 Ni (1 at 2.66, 1 at 2.71 and 1 at 2.76 Å) and 9 Pd at 2.68 to 2.77 Å [cuboctahedron]"}, "lowest_mixture_of_other_formulas": [{"formula": "NiPd3", "space_group": "P4/mmm", "share_of_atoms": 0.75, "formation_energy_eV_per_atom": -0.023, "structure_is_by_analogy": true}, {"formula": "Pd", "share_of_atoms": 0.25}], "energy_above_that_mixture_meV_per_atom": 20}, "structure": {"cell": {"a": 7.674, "b": 7.687, "c": 7.782}, "sites": [["Ni", "2a", 0, 0, 0], ["Ni", "4c", 0.2509, 0, 0.2506], ["Pd", "2a", 0, 0, 0.4959], ["Pd", "2b", 0.5, 0, 0.0039], ["Pd", "2b", 0.5, 0, 0.4985], ["Pd", "4c", 0.2442, 0, 0.7506], ["Pd", "4d", 0, 0.2372, 0.246], ["Pd", "4e", 0.5, 0.2449, 0.2509], ["Pd", "8f", 0.2454, 0.2448, 1.0004]], "relaxed_in": "r²SCAN", "before_relaxation": {"source": "a calculated one from the Alexandria database", "space_group": "Amm2", "cell": {"a": 7.705, "b": 7.795, "c": 7.861}, "sites": [["Ni", "2a", 0, 0, 0], ["Ni", "4c", 0.2481, 0, 0.2463], ["Pd", "2a", 0, 0, 0.4944], ["Pd", "2b", 0.5, 0, 0.0016], ["Pd", "2b", 0.5, 0, 0.4952], ["Pd", "4c", 0.2443, 0, 0.7495], ["Pd", "4d", 0, 0.2387, 0.2454], ["Pd", "4e", 0.5, 0.2445, 0.2485], ["Pd", "8f", 0.2455, 0.2452, 0.9983]]}}, "notes_on_the_results": {"notes": ["Opposed spins lay about as low or lower in the rougher runs, and that order may not have been relaxed in the structure by which parallel spins then gained, so the kind of order isn't decided.", "The relaxed crystal is itself among the listed phases, one from Alexandria.", "A distortion to a lower symmetry shifts atoms by up to 0.03 Å, which is averaged out in the structure that is given."]}, "run_times": {"relaxation_and_ground_state": ["The learned potential PET-OMat, first guess at the structure, which DFT may not use (16 atoms): 11 s on 4 vCPUs (AMD EPYC).", "r²SCAN single point, 11 runs (spin-polarised): from 89 s to 6.1 min (both of those: 16 atoms, 150 k-points, light settings) on 16 vCPUs (AMD EPYC), summing to 31 min.", "r²SCAN relaxation, 2 runs (16 atoms, 192 k-points, spin-polarised): 3.3 min (2 steps) and 5.7 min (5 steps) on 16 vCPUs (AMD EPYC).", "r²SCAN single point (16 atoms, 150 k-points, light settings): 30 s on 4 vCPUs (AMD EPYC).", "r²SCAN single point, 18 runs (spin-polarised): from 30 s (16 atoms, 150 k-points, light settings) to 8.8 min (32 atoms, 128 k-points, light settings) on 16 vCPUs (AMD EPYC), summing to 41 min.", "r²SCAN relaxation, 2 runs (32 atoms, spin-polarised): 3.0 min (105 k-points, 5 steps) and 5.0 min (210 k-points, 4 steps) on 16 vCPUs (AMD EPYC).", "r²SCAN single point with band energies (16 atoms, 392 k-points, bands at 260 k-points, spin-polarised): 2.9 min on 16 vCPUs (AMD EPYC).", "Together these used 24 vCPU-hours."]}}